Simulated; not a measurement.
{"defect": "N in place of Si", "passivant": "H", "place": "2.4 Å into the Si₀.₅Ge₀.₅ from interface 1, strained Si₀.₅Ge₀.₅(001) under SiO₂", "stack": "SiO₂ on strained Si₀.₅Ge₀.₅(001)", "series": ["H beside an impurity on one Si site of Si₀.₅Ge₀.₅ (at Si96) in a stack of SiO₂ on strained Si₀.₅Ge₀.₅(001), by the impurity"], "model": "The clean cell has 208 atoms and is 10.9 × 10.9 Å in the plane. It repeats 18 Å of Si₀.₅Ge₀.₅ and 12 Å of amorphous SiO₂, with no vacuum. In the plane the Si₀.₅Ge₀.₅ has r²SCAN's lattice constant of Si (a = 5.444 Å). The alloy is ordered, but its atoms that bond to the film's anions are all Si, and so are those that bear H. Its band edges are those of a 16-atom cell, which in r²SCAN lay within 0.06 eV (about 10% of the gap) of the mean of six random 64-atom ones. The film is one small, fully bonded network of about 2.2 g/cm³, which stands in for the glass. The channel's atoms with one, two and three bonds to O number 2, 5 and 2 at interface 1, and 2, 5 and 0 at interface 2. The cell has the bonds of a model of SiO₂ on Si(001). That is one of 48 networks that were annealed by switching bonds under a model of springs, with six H atoms on chosen sorts of site. The learned potential PET-MAD relaxed the lowest, and r²SCAN chose among eight for a low energy, a clean gap, a small field in the channel and a usual density. The cell was aged until 47 anneals and pushes with PET-MAD proposed nothing that r²SCAN put 0.01 eV lower. r²SCAN then relaxed its atoms and its period. A real interface has many local structures, and this is only one. The disorder of so small a cell leaves a built-in field of about 0.5 V/nm in the film, in HSE06, which shifts its levels with depth.", "method": "Plane-wave PAW DFT in our DFT code, with waves that fade out about a cutoff of 510 eV and end at 561, the one k-point (¼, ¼, ¼) and 0.01 eV of Gaussian smearing. The meta-GGA r²SCAN and the screened hybrid HSE06 each relaxed all the atoms, at a fixed lattice. The learned potential PET-MAD, which knows no charge, relaxed 52 starts of the bare defect and 82 with the passivant, and proposed their forms. Rough neutral single points, and then the relaxed states' orbitals, suggested which charges could be stable with the Fermi level between about -0.2 and 1.2 eV on HSE06's scale below. No charge past ±4 was tried, nor past ±2 in a cell that differs from the clean one only by an O atom or an added H. r²SCAN relaxed the likeliest forms, and any that were built by rule, with the charge +1, 0 or −1 when bare and +2, +1, 0, −1 or −2 with the passivant. In each charge that the bare defect or the passivated one held, it also relaxed any new form among the lowest two that another learned potential found from those forms and 32 or more distortions. For the bare and the passivated defect that search had two rounds, whose starts and forms are counted together, repeats included. The second had more and other distortions, and handed up to twice as many forms to r²SCAN. HSE06 relaxed the lowest of them, and further starts. Each charge's lowest state was then solved again with a free spin and a search for lower electronic states. A charge counts only if it stays at the defect, and its periodic images are removed by this study's own solution of Komsa and Pasquarello's model for layered dielectrics. The single points are only of the charges that HSE06 holds. So small a cell can't show a shallow level. A layer's band edges are calculated apart, in the same functional on a k-mesh, and lined up by the potential at its inner atoms. They are the bulk material's, and lack a thin layer's confinement, though a monolayer's are those of the lone sheet. A crystal's have r²SCAN's shift from spin–orbit coupling, which nothing else has, and a glass's lie in the tails of its bands. No energy has vibrations or temperature.", "known_errors": "Against 10 measured activation energies of H₂'s reaction with dangling bonds and of the H's loss, with zero-point terms, HSE06 was 0.35 eV off on average (16% of their size). That missed our marks, but beat predicting no change between like cases. The others' mean misses were: HISS 0.36 eV (17%), r²SCAN 0.39 eV (18%). At the Si and Ge of a channel, its barriers counted from H₂ in the gas were on average 0.33 eV too low (21%), and its energies to free an H atom 0.48 eV too high (18%). Some of the measured barriers count from H₂ dissolved in the oxide, which could move that first error by 0.1 eV (6%) either way. Those are all in Si, SiGe, SiC or SiO₂, and no other material's, passivant's or step's energy was checked. r²SCAN's anharmonic X–H stretches were on average 2.6% from 12 measured ones, some of them on free surfaces. That failed our check, as it did no better between like cases than predicting no change. Against 10 measured levels of dangling bonds at Si and SiC under SiO₂, HSE06 was 0.58 eV off on average (28% of the gap). That failed our check, as it did no better between like cases than predicting no change. On Si its +1/0 levels were on average 0.31 eV too low (28%), and its 0/−1 levels 0.13 eV too high (12%). On SiC those of a C adatom over a second-layer C, which may not be the measured centre, were 2.01 eV too high (62%). Against 46 measured levels of main-group defects in bulk crystals, placed in the middle of such stacks' channels, HSE06 gave a value for 43, and was 0.13 eV off on average (7% of the gap). That missed our marks, but beat predicting no change between like cases. Against 24 measured levels of transition metals placed likewise, HSE06 was 0.18 eV off on average (13% of the gap). That passed our check. Against 9 measured levels in insulators, which are less surely assigned, HSE06 gave a value for 7, and was 0.54 eV off on average (8% of the insulator's calculated gap), mostly too low. That missed our marks, but beat predicting no change between like cases. Against 36 measured valence offsets at insulators, HSE06 was 0.73 eV off on average (36% of their size), mostly too low. That missed our marks, but beat predicting no change between like cases. HSE06's isotropic hyperfine couplings were a median of 22% from 9 measured ones. That missed our marks, but beat predicting no change between like cases. This stack's HSE06 barrier for electrons from Si₀.₅Ge₀.₅ into amorphous SiO₂, as a mean over its interfaces, is 0.70 eV (23%) under one laboratory's measurement. A 4×4 k-mesh moved r²SCAN's formation energies of seven defects by up to 0.03 eV (about 1%) in a stack on Si that is 12 Å wide, and a Si vacancy's by 0.18 eV (about 5%) in one of 11 Å. The search for forms had one round unless the method says two, and it can miss a lower one, above all in a glass. After one round, a harder search put some charge over 0.1 eV lower in r²SCAN in 18 of 70 random defects, by 0.55 eV on average (19% of those formation energies) and up to 1.3. After two, a third round did so in 8 of 50 others, by 0.47 eV on average (23% of those formation energies) and up to 1.0. A state with fewer than two unpaired electrons had our DFT code's light search for lower electronic states, and its standard one lowered none of 180 such states. In 139 defects, VASP's r²SCAN levels on the same structures differed by 0.02 eV on average (0.8% of the first layer's HSE06 gap). In 73 cases drawn at random, a wider search from another seed found a passivated form over 0.1 eV lower in r²SCAN for 21, by up to 3.44 eV (74% of its binding energy). In 69 cases, VASP's r²SCAN binding energy on the same structures differed by 0.03 eV on average (0.5%).", "notes": ["In HSE06's charge 0 the passivant isn't bonded to N209, as it is in the rest. A level between the two sorts moves the passivant, which may have a barrier.", "The lone interstitial: In HSE06's charge +1 it brings the new bonds Si55–H209 and Ge61–H209. In HSE06's charge −1 it brings the new bond Si55–H209.", "At a level outside the gap of Si₀.₅Ge₀.₅, one of the two charges would in time give its carrier to those bands. It stays at the defect here, since this thin cell's gap is wider or its own atoms hold it.", "Bare: In HSE06 these atoms have left their sites in the clean stack, by up to 1.6 Å: in charge +1, 0 and −1, N209. The energies and levels of such a charge include that rearrangement.", "With the passivant: In HSE06 these atoms have left their sites in the clean stack, by up to 1.9 Å: in charge 0 and −1, N209. The energies and levels of such a charge include that rearrangement."], "conventions": "Edges, levels and orbitals count from each functional's own valence edge of Si₀.₅Ge₀.₅, where that layer comes nearest to the bare defect, though a lone interstitial inside that layer counts from the edge at its own place. A built-in field makes that edge vary with depth, which moves any energy that changes the charge. A binding energy is what it takes to remove the passivant, and a reaction energy is negative where passivation gives energy off. An energy at an edge or at mid-gap has the Fermi level there in Si₀.₅Ge₀.₅, and each defect in its lowest held charge. Atoms keep their numbers in the clean stack, added ones follow those, and z runs across the layers. Each near atom is at its periodic image nearest the defect, so a bond may cross the cell's edge. An IAO charge is an atom's charge in our DFT code's intrinsic atomic orbitals.", "band_edges_eV": {"HSE06": {"Si₀.₅Ge₀.₅": {"valence": 0.0, "conduction": 0.74}, "amorphous SiO₂": {"valence": -3.99, "conduction": 3.49}}, "HISS": {"Si₀.₅Ge₀.₅": {"valence": 0.0, "conduction": 0.98}, "amorphous SiO₂": {"valence": -4.52, "conduction": 4.02}}, "TASK": {"Si₀.₅Ge₀.₅": {"valence": 0.0, "conduction": 0.72}, "amorphous SiO₂": {"valence": -3.8, "conduction": 4.7}}, "r²SCAN": {"Si₀.₅Ge₀.₅": {"valence": 0.0, "conduction": 0.42}, "amorphous SiO₂": {"valence": -3.37, "conduction": 2.99}}, "G₀W₀ from HSE06, in the bulk crystal, on HSE06's scale, with no like correction to the defect's levels": {"known_error": "G₀W₀'s edges aren't shown to be better than the hybrids'. It has no vertex terms or vibrations, its gap of Si is 1.41 eV, or 26% over the 1.12 measured at room temperature, and a start from r²SCAN made seven crystals' gaps 6 to 15% narrower.", "Si₀.₅Ge₀.₅": {"valence": -0.55, "conduction": 0.43}}}, "binding_energy_eV": {"against a free H atom": {"with both in charge 0": {"HSE06": 2.89, "HISS": 2.98, "r²SCAN": 2.9}, "with both in charge −1": {"HSE06": 2.25, "HISS": 2.35, "r²SCAN": 2.38}, "at the valence edge": {"HSE06": 2.89, "HISS": 2.98, "r²SCAN": 2.9}, "at mid-gap": {"HSE06": 2.72, "HISS": 2.98, "r²SCAN": 2.71}, "at the conduction edge": {"HSE06": 2.35, "HISS": 2.49, "r²SCAN": 2.5}}, "against interstitial H, as found at one place 8.4 Å into the Si₀.₅Ge₀.₅": {"at the valence edge, where HSE06 gives that the charge +1": {"HSE06": 1.95, "r²SCAN": 2.06}, "at mid-gap, where HSE06 gives that the charge −1": {"HSE06": 1.88, "r²SCAN": 1.74}, "at the conduction edge, where HSE06 gives that the charge −1": {"HSE06": 1.14, "r²SCAN": 1.32}}}, "reaction_energy_at_mid-gap_eV": {"exchanging atoms with H₂ molecules": {"HSE06": -0.45, "HISS": -0.72, "r²SCAN": -0.38}}, "effect on the gap of Si₀.₅Ge₀.₅": {"bare, it has a deep level in the gap; with the passivant, it is neutral across the gap": ["HSE06", "HISS", "TASK", "r²SCAN"]}, "lowest_held_charges_as_the_Fermi_level_rises_through_that_gap": {"bare": {"HSE06": ["0", "−1"], "HISS": ["0", "−1"], "TASK": ["0", "−1"], "r²SCAN": ["0", "−1"]}, "passivated": {"HSE06": ["0"], "HISS": ["0"], "TASK": ["0"], "r²SCAN": ["0"]}}, "charge_transition_levels_eV": {"bare": {"+1/0": {"HSE06": -0.22, "HISS": -0.13, "TASK": -0.45, "r²SCAN": -0.38}, "0/−1": {"HSE06": 0.2, "HISS": 0.49, "TASK": 0.11, "r²SCAN": 0.02}}, "passivated": {"0/−1": {"HSE06": 0.83, "HISS": 1.12, "TASK": 0.75, "r²SCAN": 0.54}}}, "agreement_of_the_functionals": {"spread_of_the_binding_energy_at_mid-gap": "0.27 eV, or 10% of HSE06's binding energy", "all_give_the_reaction_with_the_elements_one_sign": true}, "bare_at_mid-gap_in_HSE06": [{"charge": "−1", "net_spin_moment_mu_B": 0, "atoms": [{"atom": "N209", "bonds_angstrom": {"Si104": 1.741, "Si89": 1.789, "Si87": 1.809}, "bond_angles_degrees": [113.9, 115.9, 124.1], "iao_charge": -1.04}, {"atom": "Si89", "bonds_angstrom": {"O107": 1.64, "N209": 1.789, "Ge86": 2.329, "Si83": 2.364}, "bond_angles_degrees": [100.9, 106.9, 107.9, 109.0, 112.5, 119.0], "iao_charge": 0.94, "iao_charge_in_the_clean_stack": 0.49}, {"atom": "Si104", "bonds_angstrom": {"O196": 1.636, "O144": 1.657, "N209": 1.741, "Ge103": 2.461}, "bond_angles_degrees": [101.3, 102.4, 107.1, 114.0, 114.3, 117.6], "iao_charge": 1.36, "iao_charge_in_the_clean_stack": 1.02}], "new_bonds_angstrom": {"Si87–N209": 1.81, "Si89–N209": 1.79, "Ge103–Si104": 2.46, "Si104–N209": 1.74}, "broken_bonds_angstrom": {"Si89–Si104": 2.99}, "largest_move_of_a_host_atom_angstrom": {"within 5 Å": 1.29, "beyond": 0.9}, "included_correction_for_periodic_images_eV": 0.02}], "passivated_in_HSE06": [{"charge": "0", "net_spin_moment_mu_B": 0, "atoms": [{"atom": "N209", "bonds_angstrom": {"Si104": 1.747, "Si89": 1.792, "Si87": 1.812}, "bond_angles_degrees": [114.0, 114.7, 123.2], "iao_charge": -1.04}, {"atom": "H210", "bonds_angstrom": {"Ge88": 1.529}, "iao_charge": -0.06}, {"atom": "Si89", "bonds_angstrom": {"O107": 1.637, "N209": 1.792, "Ge86": 2.33, "Si83": 2.364}, "bond_angles_degrees": [101.7, 106.7, 106.8, 109.5, 112.2, 119.3], "iao_charge": 0.95, "iao_charge_in_the_clean_stack": 0.49}, {"atom": "Si104", "bonds_angstrom": {"O196": 1.633, "O144": 1.653, "N209": 1.747, "Ge103": 2.464}, "bond_angles_degrees": [101.2, 102.8, 107.8, 113.2, 114.4, 117.4], "iao_charge": 1.36, "iao_charge_in_the_clean_stack": 1.02}], "new_bonds_angstrom": {"Si87–N209": 1.81, "Ge88–H210": 1.53, "Si89–N209": 1.79, "Ge103–Si104": 2.46, "Si104–N209": 1.75}, "broken_bonds_angstrom": {"Si89–Si104": 2.98}, "largest_move_of_a_host_atom_angstrom": {"within 5 Å": 1.32, "beyond": 0.92}, "included_correction_for_periodic_images_eV": 0.0, "near_atoms_angstrom": {"H210": [-0.08, -1.18, -0.17], "N209": [0.08, 1.18, 0.17], "Si104": [-0.28, 0.79, 1.83], "Si87": [-1.39, 1.4, -0.87], "Ge88": [0.94, -1.86, -1.08], "Si89": [1.6, 2.1, -0.07], "O196": [1.03, 0.28, 2.67], "Ge103": [-1.86, -1.05, 2.25], "Ge75": [2.19, -0.33, -2.5], "O144": [-0.74, 2.25, 2.46], "O107": [2.11, 2.7, 1.36], "Si78": [-0.48, 2.54, -2.67], "Si83": [3.46, 1.03, -1.06], "Ge91": [2.37, -3.19, 0.33], "Ge93": [-3.16, 2.41, 0.48], "Ge95": [-2.95, -2.66, 0.52], "Si80": [-0.42, -3.16, -2.48], "Ge86": [0.86, 3.91, -1.34], "Si101": [-1.57, 3.53, 1.83]}}, {"charge": "−1", "net_spin_moment_mu_B": 1, "atoms": [{"atom": "N209", "bonds_angstrom": {"H210": 1.022, "Si104": 1.696, "Si89": 1.714}, "bond_angles_degrees": [110.6, 114.0, 134.4], "iao_charge": -1.02}, {"atom": "H210", "bonds_angstrom": {"N209": 1.022}, "iao_charge": 0.28}, {"atom": "Si87", "bonds_angstrom": {"Si78": 2.338, "Ge79": 2.35, "Ge93": 2.432}, "bond_angles_degrees": [102.3, 108.0, 110.9], "iao_charge": -0.08, "iao_charge_in_the_clean_stack": 0.04}, {"atom": "Si89", "bonds_angstrom": {"O107": 1.619, "N209": 1.714, "Si83": 2.312, "Ge86": 2.358}, "bond_angles_degrees": [106.5, 107.1, 109.5, 109.7, 110.9, 112.9], "iao_charge": 1.0, "iao_charge_in_the_clean_stack": 0.49}, {"atom": "Si104", "bonds_angstrom": {"O196": 1.641, "O144": 1.646, "N209": 1.696, "Ge103": 2.481}, "bond_angles_degrees": [98.5, 107.3, 107.5, 108.5, 115.7, 118.4], "iao_charge": 1.38, "iao_charge_in_the_clean_stack": 1.02}], "new_bonds_angstrom": {"Si89–N209": 1.71, "Ge103–Si104": 2.48, "Si104–N209": 1.7, "N209–H210": 1.02}, "broken_bonds_angstrom": {"Si89–Si104": 3.14}, "largest_move_of_a_host_atom_angstrom": {"within 5 Å": 0.94, "beyond": 0.51}, "hirshfeld_spins": {"Si87": 0.32, "Ge88": 0.14, "Ge91": 0.06, "Ge93": 0.06}, "hyperfine_couplings_MHz": [{"atom": "Si87", "isotope": "Si-29", "isotropic": -379.6, "principal_values": [-460.1, -340.4, -338.2]}, {"atom": "Ge88", "isotope": "Ge-73", "isotropic": -141.6, "principal_values": [-154.4, -135.9, -134.4]}, {"atom": "Ge91", "isotope": "Ge-73", "isotropic": -18.2, "principal_values": [-24.9, -14.9, -14.7]}, {"atom": "Ge93", "isotope": "Ge-73", "isotropic": -6.0, "principal_values": [-12.0, -3.3, -2.8]}], "localised_orbitals": [{"eV": 0.38, "spin": "up", "filling": 1.0, "share_on_the_near_atoms": 0.52, "largest_shares": {"Si87": 0.18, "Ge88": 0.15, "Ge91": 0.06, "Ge93": 0.05}}], "included_correction_for_periodic_images_eV": 0.02}], "hydrogen's_vibrations_in_r²SCAN": {"charge": "0", "stretches_with_only_that_bond's_atoms_moving_per_cm": [{"bond": "Ge88–H210", "length_angstrom": 1.526, "with_H": {"harmonic": 2125, "anharmonic_fundamental": 2055}, "with_D": {"harmonic": 1513, "anharmonic_fundamental": 1478}}], "harmonic_modes_of_its_H_with_all_other_atoms_held_per_cm": [558, 607, 2114], "their_zero_point_energy_eV": {"H": 0.203, "D": 0.144}}, "higher_forms_with_the_passivant": {"charge 0": {"HSE06": [{"eV_higher": 0.38, "net_spin_moment_mu_B": 0, "new_bonds_angstrom": {"Si89–N209": 1.72, "Ge103–Si104": 2.48, "Si104–N209": 1.71, "N209–H210": 1.02}, "broken_bonds_angstrom": {"Si89–Si104": 3.14}}], "r²SCAN": [{"eV_higher": 0.26, "net_spin_moment_mu_B": 0, "new_bonds_angstrom": {"Si89–N209": 1.72, "Ge103–Si104": 2.48, "Si104–N209": 1.71, "N209–H210": 1.02}, "broken_bonds_angstrom": {"Si89–Si104": 3.14}}, {"eV_higher": 0.59, "net_spin_moment_mu_B": 0, "new_bonds_angstrom": {"Si87–N209": 2.04, "Si89–N209": 1.89, "Ge103–Si104": 2.45, "Si104–N209": 1.81, "N209–H210": 1.08}, "broken_bonds_angstrom": {"Si89–Si104": 3.12}}, {"eV_higher": 0.67, "net_spin_moment_mu_B": 0, "new_bonds_angstrom": {"Si87–N209": 1.8, "Ge88–H210": 1.52, "Ge103–N209": 1.97, "Si104–N209": 1.73}}, {"eV_higher": 0.84, "net_spin_moment_mu_B": 0, "new_bonds_angstrom": {"Si87–N209": 1.92, "Ge103–N209": 2.09, "Si104–N209": 1.81, "N209–H210": 1.09}}, {"eV_higher": 1.17, "net_spin_moment_mu_B": 0, "new_bonds_angstrom": {"Ge103–N209": 1.87, "Si104–N209": 1.7, "N209–H210": 1.02}}, {"eV_higher": 1.29, "net_spin_moment_mu_B": 0, "new_bonds_angstrom": {"Si87–H210": 1.47, "Ge88–N209": 1.97, "Ge103–N209": 1.93, "Si104–N209": 1.74}}, {"eV_higher": 1.49, "net_spin_moment_mu_B": 0, "new_bonds_angstrom": {"Si87–N209": 1.84, "Si89–N209": 1.81, "Ge103–Si104": 2.44, "Si104–N209": 1.71, "O144–H210": 0.98}, "broken_bonds_angstrom": {"Si89–Si104": 3.02}}, {"eV_higher": 1.58, "net_spin_moment_mu_B": 0, "new_bonds_angstrom": {"Si87–N209": 1.83, "Si89–N209": 1.77, "Ge103–Si104": 2.44, "Si104–N209": 1.75, "O107–H210": 0.98}, "broken_bonds_angstrom": {"Si89–Si104": 3.02}}, {"eV_higher": 1.74, "net_spin_moment_mu_B": 0, "new_bonds_angstrom": {"Si87–N209": 1.82, "Si89–H210": 1.65, "Ge103–N209": 1.96, "Si104–N209": 1.68, "Si104–H210": 1.58}, "broken_bonds_angstrom": {"Si89–Si104": 3.02}}, {"eV_higher": 1.85, "net_spin_moment_mu_B": 0, "new_bonds_angstrom": {"Si87–N209": 1.83, "Si89–N209": 1.8, "Ge103–Si104": 2.44, "Si104–N209": 1.72, "O196–H210": 1.01}, "broken_bonds_angstrom": {"Si89–Si104": 3.02}}, {"eV_higher": 1.97, "net_spin_moment_mu_B": 0, "new_bonds_angstrom": {"Si78–H210": 1.66, "Si87–N209": 1.74, "Si87–H210": 1.66, "Ge103–N209": 1.95, "Si104–N209": 1.73}, "broken_bonds_angstrom": {"Si78–Si87": 3.29}}]}, "charge −1": {"r²SCAN": [{"eV_higher": 0.8, "net_spin_moment_mu_B": 1, "new_bonds_angstrom": {"Si87–N209": 1.75, "Si104–N209": 1.73, "N209–H210": 1.06}}, {"eV_higher": 0.91, "net_spin_moment_mu_B": 1, "new_bonds_angstrom": {"Ge103–N209": 1.86, "Si104–N209": 1.69, "N209–H210": 1.03}}, {"eV_higher": 1.68, "net_spin_moment_mu_B": 1, "new_bonds_angstrom": {"Si87–N209": 1.75, "Si87–H210": 1.51, "Ge103–N209": 1.9, "Si104–N209": 1.72}, "broken_bonds_angstrom": {"Si78–Si87": 3.34}}, {"eV_higher": 1.84, "net_spin_moment_mu_B": 1, "new_bonds_angstrom": {"Si78–H210": 1.83, "Si87–N209": 1.8, "Si89–H210": 1.77, "Ge103–N209": 1.95, "Si104–N209": 1.74}}]}}, "run_times": ["r²SCAN relaxation in our DFT code, 27 runs (208 to 209 atoms): 57 to 753 s each on 16 vCPUs (AMD EPYC, AMD EPYC 9755, Intel Xeon).", "search of the defect's forms with the learned potential PET-MAD, 6 runs (208 to 209 atoms): 194 to 332 s each on 16 vCPUs (AMD EPYC, Intel Xeon).", "r²SCAN single point with a search for lower states in our DFT code, 4 runs (208 to 209 atoms): 113 to 232 s each on 16 vCPUs (AMD EPYC, AMD EPYC 9755, AMD EPYC 9R45).", "r²SCAN rough single points on the proposed forms in our DFT code, 16 runs (208 to 209 atoms): 57 to 283 s each on 16 vCPUs (AMD EPYC, AMD EPYC 9755, AMD EPYC 9R45, Intel Xeon, Intel Xeon 6975P-C, Intel Xeon Platinum 8259CL).", "r²SCAN relaxation in our DFT code, 75 runs (208 to 209 atoms): 12 to 38 s each on one H100.", "relaxations with a learned potential, and not DFT, 18 runs (208 to 209 atoms): 6 to 15 s each on one shared H100.", "r²SCAN single point with a search for lower states in our DFT code, 11 runs (208 to 209 atoms): 11 to 31 s each on one H100.", "HSE06 relaxation in our DFT code, 5 runs (208 to 209 atoms): 292 to 1,694 s each on 16 vCPUs (AMD EPYC, AMD EPYC 9755, Intel Xeon).", "HSE06 single point with a search for lower states in our DFT code (208 atoms): 31 s on one H200.", "HSE06 relaxation in our DFT code, 8 runs (208 to 209 atoms): 15 to 29 s each on one H100.", "HSE06 single point with a search for lower states in our DFT code, 5 runs (208 to 209 atoms): 35 to 42 s each on one H100.", "HISS single point with a search for lower states in our DFT code, 6 runs (208 to 209 atoms): 49 to 66 s each on one H100.", "TASK single point with a search for lower states in our DFT code, 5 runs (208 to 209 atoms): 12 to 17 s each on one H100.", "TASK single point with a search for lower states in our DFT code (208 atoms): 99 s on 16 vCPUs (AMD EPYC).", "r²SCAN displacements of hydrogen in our DFT code (209 atoms): 591 s on 16 vCPUs (AMD EPYC 9755).", "HSE06 single point with a search for lower states in our DFT code, 3 runs (209 atoms): 529 to 1,059 s each on 32 vCPUs (AMD EPYC, Intel Xeon)."]}